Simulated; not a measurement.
{"formula": "Ba2Cu3AgAs4", "space_group": "P-4m2", "property": "Bader charges", "method": {"name": "r²SCAN, with Bader's analysis of the density", "program": "our DFT code", "known_error": "In our tests on over 100 crystals, our DFT code's and VASP's mean charges of an element differed by 0.01 e in the median, and by about 0.3 e at most, in perchlorates, where our DFT code's match a calculation with all the electrons."}, "notes": ["Sites are numbered by element in the order of the structure's list, and are given only where an element's atoms differ by 0.05 e or more.", "A Bader charge is not an oxidation state: in a salt it's usually smaller, and in an alloy it also counts how the atoms share the space.", "Our own script averages the atoms' charges, and gives any maximum of the density on a bond between two like atoms of a non-metal or metalloid to those atoms.", "Electrons between the atoms, as in an electride, count as an atom's unless the density has a maximum there."], "structure": {"cell": {"a": 4.498, "c": 10.256}, "sites": [["Ba", "2g", 0, 0.5, 0.2513], ["Cu", "1a", 0, 0, 0], ["Cu", "2g", 0, 0.5, 0.6128], ["Ag", "1b", 0.5, 0.5, 0], ["As", "1c", 0.5, 0.5, 0.5], ["As", "1d", 0, 0, 0.5], ["As", "2g", 0, 0.5, 0.8614]], "relaxed_in": "r²SCAN", "starting_structure": "a calculated one from the Alexandria database"}, "values": {"mean_charges_e": {"Ba": 1.3, "Cu": 0.12, "Ag": -0.03, "As": -0.73}, "charges_of_unlike_sites_e": {"Cu1": 0.16, "Cu2": 0.09, "As1": -0.57, "As2": -0.57, "As3": -0.89}, "mean_basin_volumes_Å3": {"Ba": 24.4, "Cu": 14.8, "Ag": 19.3, "As": 23.8}}, "ground_state": {"method": "r²SCAN", "program": "our DFT code", "energy_above_hull_meV_per_atom": 31, "magnetic_order": "none"}, "run_times": {"this_property": ["Our DFT code, r²SCAN single point with Bader charges (10 atoms, 432 k-points): 50 s on 4 vCPUs (AMD EPYC)."]}}